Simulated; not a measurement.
{"material": "amorphous Si₂N₂O", "defect": "electrons trapped by the film itself, singly and as a closed-shell pair", "method": "These results are calculated by density functional theory, in the hybrid HSE06 unless a key names another functional. The film is modelled by 6 periodic cells, with no surface, which were chosen from 32 for a low energy, a wide gap and few dangling bonds. First the learned potential PET-MAD-S 1.6 quenched 1 from the melt at about 60 K/ps, with springs to keep hot anions from pairing; learned NEP potentials quenched 5 from the melt at about 4 K/ps and a chosen density, with springs against gas molecules, and the learned PET-MAD-S 1.6 annealed those. r²SCAN then aged each by keeping whichever of over 100 local disturbances lowered it, and r²SCAN+rVV10 relaxed it to zero stress. Plain r²SCAN then relaxed its atoms once more. Each site is one cell, with the deepest trap that was found in it at each charge. A pair can lie elsewhere than a single carrier, or switch several bonds, so U needn't be one trap's. Our plane-wave PAW DFT code relaxed each charge at fixed volume and spin, first in r²SCAN (500 eV) from distorted starts and from the neighbouring charges' structures, and then in HSE06 (450 eV) from the best of those, at the k-point (¼, ¼, ¼), with Γ too for the band edges. Spin–orbit coupling and zero-point motion are left out. Charged cells have Kumagai and Oba's correction, and vertical levels that of Gake et al., both in our own code, with the film's dielectric constants from perturbation theory in r²SCAN, at Γ in one to three of its cells.", "known_error": "In our tests, mostly on vacancies, H and main-group guests in oxides and nitrides, a site's thermodynamic level in HSE06 moved by 0.05 eV in VASP at the same structures (root mean square), by 0.2 in a cell four times as large, and by 0.2 with 60% more starts, which moved a mean of six sites by 0.1. Most hardly moved, and a few by 1 eV or more. Those starts moved HSE06's vertical levels by 0.4 eV, and formation energies in both HSE06 and r²SCAN by 0.2, apart from two sites in Si₃N₄. Where we compared them, HSE06's gaps of such cells lay from about 1.5 eV under measured ones (SiO₂ and AlN) to about 1 over (Nb₂O₅), so whether a level near an edge is in a real film's gap isn't settled.", "check_against_measurements": "We found no measured level of an identified defect in an amorphous nitride. In HSE06, eleven vertical levels in amorphous oxides were 0.9 eV from measured absorption, photoemission and detrapping energies (root mean square), which misses our bar of 0.6, though an absorption also has the attraction that these leave out. The error in a change was 1.2 eV, against 2.1 for predicting none. HSE06's thermodynamic levels in two silicate glasses failed against redox potentials in melts: under 80% of pairs were in order, and changes were worse than predicting none. A melt compensates each charge and these cells don't, and the errors follow the defect's charge, by about 1 eV for each unit.", "definitions": "A level is the Fermi level at which two relaxed charges are equal in energy, whatever barrier lies between them. A vertical level keeps the atoms of its first charge, and has no attraction between electron and hole. Each method's edges are its own highest filled and lowest empty levels of the same cell with nothing added. They can be tail states, and they and the film's own traps can lie on the miscoordinated atoms that a fast quench leaves. U is the level at which a charge gains an electron less that at which it loses one. A carrier counts as spread if under about half of it lies in a sphere of 15 atoms' volume. So small a cell can't hold a shallow, hydrogen-like state. A state with no unpaired electron is spin-restricted. Each method has its own state of each charge, which is the lowest that it found, except that one with a spread carrier has to be 0.7 eV lower to count. Charges that weren't tried can be lower, as the film itself can trap further carriers. A bond is any contact within 0.45 Å of the covalent radii's sum that no third atom bridges at over 80°. An atom's spin or share is that in its Voronoi cell.", "charges_tried": ["0", "−1", "−2"], "site": "6 of 6", "the_host_cells_atoms_by_number_of_bonds_in_r2scan": {"N": {"3": 44}, "O": {"2": 20, "3": 2}, "Si": {"4": 42, "5": 2}}, "structure_before_relaxing_made_from_the_r2scan_host": {"lattice_angstrom": [[10.602, 0.083, -0.054], [0.084, 11.062, -0.032], [-0.054, -0.032, 10.816]], "positions_angstrom": {"N1": [1.18, 4.73, 6.43], "N2": [1.58, 5.72, 3.87], "N3": [7.95, 3.45, 2.6], "N4": [6.39, 2.63, 0.89], "N5": [0.71, 10.54, 4.69], "N6": [7.68, 6.04, 6.36], "N7": [5.09, 1.87, 3.32], "N8": [0.5, 0.35, 10.41], "N9": [1.75, 10.67, 7.6], "N10": [3.73, 3.99, 5.15], "N11": [10.57, 3.55, 3.62], "N12": [10.17, 7.51, 6.52], "N13": [0.47, 1.92, 6.33], "N14": [1.13, 6.64, 10.46], "N15": [5.77, 1.3, 9.47], "N16": [9.42, 2.08, 1.14], "N17": [5.32, 9.5, 9.59], "N18": [10.58, 5.58, 1.64], "N19": [3.13, 9.51, 5.32], "N20": [6.38, 7.42, 2.72], "N21": [7.07, 0.59, 7.64], "N22": [2.62, 10.17, 10.61], "N23": [6.09, 7.38, 8.45], "N24": [8.04, 8.15, 4.47], "N25": [5.72, 9.97, 3.44], "N26": [0.22, 8.9, 9.09], "N27": [7.38, 8.5, 0.16], "N28": [8.34, 10.9, 10.56], "N29": [8.08, 9.09, 7.98], "N30": [3.73, 8.57, 7.42], "N31": [8.54, 4.3, 10.58], "N32": [3.04, 10.73, 2.77], "N33": [9.77, 10.49, 6.89], "N34": [2.86, 6.34, 1.61], "N35": [1.71, 4.02, 0.22], "N36": [4.87, 0.29, 1.04], "N37": [4.46, 8.61, 1.33], "N38": [9.27, 6.07, 4.09], "N39": [8.59, 10.11, 2.65], "N40": [3.58, 7.42, 9.87], "N41": [3.68, 2.65, 10.72], "N42": [8.71, 1.93, 9.42], "N43": [9.44, 1.37, 3.97], "N44": [8.12, 6.32, 1.61], "O45": [0.46, 10.69, 2.09], "O46": [4.87, 2.58, 7.28], "O47": [5.35, 7.4, 5.78], "O48": [2.03, 2.79, 8.4], "O49": [5.41, 4.29, 3.02], "O50": [7.57, 10.56, 5.29], "O51": [3.0, 5.02, 9.05], "O52": [4.33, 0.14, 7.2], "O53": [5.16, 5.25, 7.16], "O54": [7.67, 3.92, 7.96], "O55": [6.46, 3.69, 5.6], "O56": [5.51, 6.3, 0.45], "O57": [1.63, 7.01, 8.02], "O58": [2.65, 6.65, 5.86], "O59": [9.03, 3.58, 5.77], "O60": [1.61, 8.43, 3.27], "O61": [1.81, 1.58, 1.53], "O62": [2.93, 3.52, 2.62], "O63": [3.9, 7.56, 3.81], "O64": [10.26, 3.92, 8.35], "O65": [10.0, 8.79, 0.72], "O66": [9.3, 6.73, 10.06], "Si67": [0.99, 6.46, 6.71], "Si68": [0.83, 3.27, 7.41], "Si69": [1.46, 5.56, 0.87], "Si70": [4.6, 0.22, 2.77], "Si71": [0.49, 0.11, 6.39], "Si72": [4.19, 3.35, 3.59], "Si73": [10.58, 5.25, 3.33], "Si74": [7.97, 6.9, 3.22], "Si75": [5.02, 3.87, 6.34], "Si76": [5.09, 8.48, 2.91], "Si77": [1.33, 10.3, 9.33], "Si78": [4.08, 7.1, 0.64], "Si79": [2.56, 2.9, 1.18], "Si80": [10.09, 2.6, 5.0], "Si81": [8.82, 3.58, 9.04], "Si82": [7.42, 0.81, 9.34], "Si83": [8.55, 9.61, 0.88], "Si84": [2.66, 3.58, 9.68], "Si85": [7.76, 4.31, 6.38], "Si86": [2.15, 9.88, 3.95], "Si87": [10.47, 7.86, 10.28], "Si88": [4.6, 8.18, 8.77], "Si89": [8.03, 3.11, 0.84], "Si90": [3.24, 10.12, 6.94], "Si91": [9.8, 8.94, 7.67], "Si92": [5.43, 1.14, 7.81], "Si93": [4.38, 9.95, 0.17], "Si94": [2.38, 5.04, 5.22], "Si95": [8.05, 10.49, 6.83], "Si96": [1.72, 11.09, 1.07], "Si97": [9.41, 2.57, 2.75], "Si98": [3.81, 7.97, 5.78], "Si99": [6.9, 8.67, 9.28], "Si100": [6.31, 2.99, 2.57], "Si101": [2.34, 6.48, 9.31], "Si102": [8.84, 7.02, 5.48], "Si103": [10.1, 10.91, 3.35], "Si104": [6.14, 6.57, 6.96], "Si105": [2.43, 7.05, 3.11], "Si106": [5.16, 1.74, 0.12], "Si107": [7.42, 9.69, 3.92], "Si108": [9.22, 5.72, 0.52], "Si109": [6.75, 7.16, 1.07], "Si110": [9.57, 1.02, 10.62]}}, "gap_in_hse06_ev": 4.62, "gap_in_r2scan_ev": 3.67, "levels": [{"charges": "0/−1", "above_valence_edge_in_hse06_ev": 2.94, "below_conduction_edge_in_hse06_ev": 1.68, "above_valence_edge_in_r2scan_ev": 2.16}, {"charges": "−1/−2", "above_valence_edge_in_hse06_ev": 3.58, "below_conduction_edge_in_hse06_ev": 1.04, "above_valence_edge_in_r2scan_ev": 3.02}, {"charges": "0/−2", "above_valence_edge_in_hse06_ev": 3.26, "below_conduction_edge_in_hse06_ev": 1.36, "above_valence_edge_in_r2scan_ev": 2.59}], "vertical_levels": [{"from_charge": "−1", "to_charge": "0", "above_valence_edge_in_hse06_ev": 1.04, "below_conduction_edge_in_hse06_ev": 3.58}, {"from_charge": "−1", "to_charge": "−2", "above_valence_edge_in_hse06_ev": 5.02, "below_conduction_edge_in_hse06_ev": -0.4, "notes_on_hse06": ["Here it lies within the conduction band."]}, {"from_charge": "−2", "to_charge": "−1", "above_valence_edge_in_hse06_ev": 2.17, "below_conduction_edge_in_hse06_ev": 2.45}], "u_by_charge_in_hse06_ev": {"−1": 0.65}, "states_in_hse06": [{"charge": "0", "unpaired_electrons": 0, "lowest_of_the_charges_tried_at_fermi_levels": "below 2.94 eV", "unpaired_electrons_tried_in_either_method": [0], "starts": {"HSE06": 1, "r²SCAN": 3}, "largest_force_ev_per_angstrom": 0.016}, {"charge": "−1", "unpaired_electrons": 1, "carriers": "bound", "lowest_of_the_charges_tried_at_fermi_levels": "above 2.94 eV and below 3.58 eV", "correction_included_in_hse06_ev": 0.25, "atoms_with_most_spin": [{"atom": "Si67", "spin": 0.59, "bonds": "O at 1.62, N at 1.77, N at 1.81 Å"}, {"atom": "N12", "spin": 0.11, "bonds": "Si at 1.73, Si at 1.77, Si at 1.79 Å"}], "other_minima": [{"uncorrected_energy_over_this_in_hse06_ev": 0.37, "unpaired_electrons": 1}, {"uncorrected_energy_over_this_in_hse06_ev": 1.22, "unpaired_electrons": 1}, {"uncorrected_energy_over_this_in_hse06_ev": 1.38, "unpaired_electrons": 1}, {"uncorrected_energy_over_this_in_hse06_ev": 1.64, "unpaired_electrons": 1}, {"uncorrected_energy_over_this_in_hse06_ev": 1.92, "unpaired_electrons": 1}], "unpaired_electrons_tried_in_either_method": [1], "starts": {"HSE06": 6, "r²SCAN": 11}, "largest_force_ev_per_angstrom": 0.023, "relaxed_positions_of_atoms_that_moved_over_0.15_angstrom": {"N12": [10.03, 7.54, 6.59], "O47": [5.49, 7.54, 5.8], "O57": [1.64, 6.9, 7.84], "O58": [3.09, 6.52, 5.84], "O64": [10.31, 3.69, 8.4], "Si67": [0.35, 6.09, 7.28], "Si94": [2.39, 5.15, 5.37]}}, {"charge": "−2", "unpaired_electrons": 0, "carriers": "bound", "lowest_of_the_charges_tried_at_fermi_levels": "above 3.58 eV", "correction_included_in_hse06_ev": 1.01, "trapped_pairs": [{"what": "a pair of electrons", "mainly_on": [{"atom": "Si67", "share": 0.5, "bonds": "O at 1.69, N at 1.89, N at 2.00 Å"}, {"atom": "N12", "share": 0.11, "bonds": "Si at 1.70, Si at 1.73, Si at 1.89 Å"}]}], "unpaired_electrons_tried_in_either_method": [0], "starts": {"HSE06": 1, "r²SCAN": 38}, "largest_force_ev_per_angstrom": 0.032, "relaxed_positions_of_atoms_that_moved_over_0.15_angstrom": {"N1": [1.17, 4.54, 6.48], "N8": [0.39, 0.35, 10.27], "N12": [10.01, 7.58, 6.59], "N13": [0.56, 1.81, 6.24], "N15": [5.65, 1.21, 9.47], "N32": [3.15, 10.76, 2.96], "N42": [8.44, 2.02, 9.65], "O47": [5.48, 7.53, 5.84], "O48": [2.17, 2.69, 8.42], "O57": [1.54, 6.81, 7.83], "O58": [3.11, 6.46, 5.88], "O64": [10.34, 3.3, 8.4], "Si67": [0.13, 5.95, 7.45], "Si68": [0.95, 3.08, 7.38], "Si89": [8.07, 3.02, 0.71], "Si94": [2.38, 5.1, 5.41], "Si96": [1.55, 11.15, 0.86]}}]}